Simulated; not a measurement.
{"formula": "Ca6ZnSi2", "space_group": "Immm", "property": "plasma frequency and Fermi velocity", "method": {"name": "r²SCAN", "program": "The DFT code and BoltzTraP2 26.3.1", "known_error": "In our tests on 28 metals, its plasma frequencies missed the measured ones by 13% in the median and were mostly too high, most of all in the magnets Fe and FeSn, at 1.7 and 2.6 times the measured."}, "notes": ["BoltzTraP2 interpolated the bands from 476 irreducible k-points. The sums over the Fermi surface are at 300 K, without spin–orbit coupling. The plasma frequency is Drude's, unscreened. All electrons are taken to have one mean free path λ, which isn't calculated. Correlations that make electrons heavier are left out.", "These are the figures of the magnetic order that is given, and can change much with that order.", "The remaining notes are on the crystal's structure and ground state.", "r²SCAN can give a metal moments that are too large, or that the real one lacks, and can choose the wrong order."], "structure": {"cell": {"a": 9.779, "b": 10.042, "c": 10.748}, "sites": [["Ca", "8l", 0, 0.3094, 0.3256], ["Ca", "8m", 0.1976, 0, 0.2437], ["Ca", "8n", 0.1799, 0.2761, 0], ["Zn", "2a", 0, 0, 0], ["Zn", "2c", 0.5, 0.5, 0], ["Si", "4e", 0.3584, 0, 0], ["Si", "4j", 0.5, 0, 0.388]], "relaxed_in": "r²SCAN", "starting_structure": "a calculated one from the Alexandria database"}, "values": {"plasma_frequency_eV": 1.92, "rms_fermi_velocity_1e5_m_per_s": 2.92, "resistivity_times_mean_free_path_1e-16_ohm_m2": 45.0, "lowest_plasma_frequency_eV": 0.96, "highest_plasma_frequency_eV": 2.46, "resistivity_times_mean_free_path_along_best_axis_1e-16_ohm_m2": 30.3, "resistivity_times_mean_free_path_along_worst_axis_1e-16_ohm_m2": 124, "spin_polarisation_of_current_percent": -15}, "ground_state": {"method": "r²SCAN", "program": "dft", "energy_above_hull_meV_per_atom": 85, "magnetic_order": "ferromagnetic"}, "notes_on_the_results": {"notes": ["The plasma frequency is 2.46 eV along a, 2.03 along c and 0.96 along b, with a root mean square of 1.92.", "The resistivity times λ is 30.3 × 10⁻¹⁶ Ω m² along a, 39.0 along c and 124 along b, with a harmonic mean of 45.0.", "The mean plasma frequency is 1.26 eV for the majority spin and 1.46 eV for the minority spin, which add in squares. In these sums the two spins have 0.35 and 0.13 states per eV and atom, with root-mean-square velocities of 2.24 and 4.26 × 10⁵ m/s. With one relaxation time, the current's spin polarisation is 15%, in favour of the minority spin."]}, "run_times": {"this_property": ["r²SCAN single point with band energies, 7 runs (18 atoms, 192 k-points, spin-polarised): from 70 s (bands at 74 k-points) to 4.6 min (bands at 320 k-points) on 16 vCPUs, summing to 17 min.", "BoltzTraP2, band interpolation and Boltzmann transport, 4 runs (18 atoms, 17 bands): from 3 s (38 irreducible k-points) to 8 s (476 irreducible k-points) on 4 vCPUs (AMD EPYC), summing to 20 s.", "Together these used 4.5 vCPU-hours."]}}